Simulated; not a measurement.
{"formula": "Ta2NbS6", "space_group": "C2/m", "property": "relaxed structure and formation energy", "method": {"name": "r²SCAN+rVV10", "program": "dft", "known_error": "On layered crystals in our tests, it missed measured formation enthalpies by 0.08 eV per atom and volumes by 1.9% on average. Its competing phases and elements may have used one too. Put on one zero, their energies agreed within 0.13 meV per atom in nine of ten, but about one magnetic run in fifty ended in another state."}, "notes": ["A learned potential took the relaxation's first steps, and DFT finished it. No distortion of lower symmetry was looked for, except any that an order of spins or orbitals brings, so the crystal may be unstable against one.", "The values with spin–orbit coupling rest on a further run, with no atom moved. All the others leave it out.", "The hull is built from a list of measured and predicted phases of these elements, in the same method. Most of those were relaxed by a learned potential and then loosely by DFT, which in a few left the potential's cell as it was.", "In our tests the cohesive energies of 22 transition metals missed by 0.4 eV per atom on average, and a compound carries its elements' errors in proportion.", "The states at the Fermi level are averaged over about 0.1 eV.", "A label such as S1 counts that element's sites, in the structure's order.", "The formation energy is relative to bcc Ta, bcc Nb and orthorhombic S₈.", "Our list of phases has no other structure of this formula, so none was compared."], "structure": {"cell": {"a": 15.726, "b": 3.374, "c": 7.167, "beta": 108.56}, "sites": [["Ta", "4i", 0.344, 0, 0.6858], ["Nb", "2a", 0, 0, 0], ["S", "4i", 0.1675, 0, 0.0775], ["S", "4i", 0.1719, 0, 0.5752], ["S", "4i", 0.5023, 0, 0.7453]], "relaxed_in": "r²SCAN+rVV10", "before_relaxation": {"source": "a calculated one from the Alexandria database", "space_group": "C2/m", "cell": {"a": 16.722, "b": 3.382, "c": 7.736, "beta": 113.57}, "sites": [["Ta", "4i", 0.3436, 0, 0.6855], ["Nb", "2a", 0, 0, 0], ["S", "4i", 0.1628, 0, 0.0895], ["S", "4i", 0.1758, 0, 0.5631], ["S", "4i", 0.4974, 0, 0.7574]]}}, "values": {"formation_energy_eV_per_atom": -1.194, "energy_above_hull_meV_per_atom": 20, "cohesive_energy_eV_per_atom": 5.85, "band_gap_eV": 0.0, "states_at_fermi_level_per_eV_per_atom": 0.39, "unenhanced_sommerfeld_coefficient_mJ_per_K2_per_mol_of_atoms": 0.91, "density_g_per_cm3": 5.96, "volume_Å3_per_atom": 20.03, "magnetic_order": "none", "formation_energy_with_spin_orbit_eV_per_atom": -1.191, "band_gap_with_spin_orbit_eV": 0.0, "states_at_fermi_level_with_spin_orbit_per_eV_per_atom": 0.39, "dimensions_of_bonding": 2, "is_polar": false, "nearest_neighbours_Å": {"Ta–S": 2.39, "Nb–S": 2.49}, "neighbours": {"Ta": "6 S at 2.39 to 2.57 Å and 2 Nb at 3.23 Å [TaS₆ octahedron, angles 85 to 100°]", "Nb": "6 S (4 at 2.49 and 2 at 2.51 Å) and 4 Ta at 3.23 Å [NbS₆ octahedron, angles 84 to 96°]", "S1": "2 Ta at 2.44 Å and 1 Nb at 2.51 Å", "S2": "3 Ta (2 at 2.47 and 1 at 2.57 Å)", "S3": "1 Ta at 2.39 Å and 2 Nb at 2.49 Å"}, "shortest_distances_of_other_pairs_Å": {"Ta–Ta": 3.37, "Nb–Nb": 3.37}, "lowest_mixture_of_other_formulas": [{"formula": "TaS2", "space_group": "P6_3/mmc", "share_of_atoms": 0.667, "formation_energy_eV_per_atom": -1.209, "structure_is_from": "the Materials Project"}, {"formula": "NbS2", "space_group": "P6_3/mmc", "share_of_atoms": 0.333, "formation_energy_eV_per_atom": -1.225, "structure_is_from": "the Materials Project"}], "energy_above_that_mixture_meV_per_atom": 20}, "notes_on_the_results": {"notes": ["Through its 6 S, Ta shares edges with 4 Ta and 2 Nb. Through its 6 S, Nb shares edges with 4 Ta and 2 Nb.", "The strongest bonds, judged by their lengths, form layers, and the shortest contact between those is S–S at 3.49 Å.", "No lower state came from starting with parallel or opposed spins."]}, "run_times": {"relaxation_and_ground_state": ["The learned potential PET-MAD, first guess at the structure, which DFT may not use (9 atoms): 10 s on 4 vCPUs (Intel Xeon).", "r²SCAN+rVV10 single point (9 atoms, 60 k-points, spin-polarised): 13 s on 4 vCPUs (AMD EPYC).", "r²SCAN+rVV10 single point, 9 runs (light settings): from 6 s (9 atoms, 288 k-points) to 24 s (18 atoms, 144 k-points, spin-polarised) on 16 vCPUs (AMD EPYC), summing to 2.0 min.", "r²SCAN+rVV10 relaxation, 2 runs (9 atoms): 15 s (192 k-points, 8 steps) and 17 s (525 k-points, 5 steps) on 16 vCPUs (AMD EPYC).", "r²SCAN+rVV10 single point with band energies (9 atoms, 288 k-points, bands at 386 k-points): 12 s on 16 vCPUs (AMD EPYC).", "r²SCAN+rVV10 single point with density of states (9 atoms, 108 k-points, 864-point k-mesh for the density of states): 8 s on 16 vCPUs (AMD EPYC).", "r²SCAN+rVV10+SOC single point with density of states (9 atoms, 108 k-points, 864-point k-mesh for the density of states): 22 s on 16 vCPUs (AMD EPYC).", "Together these used 53 vCPU-minutes."]}}